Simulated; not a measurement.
{"formula": "La3Pt4Si2", "space_group": "C2/m", "property": "electric field gradients and quadrupole couplings", "method": {"name": "r²SCAN", "program": "dft", "known_error": "These runs use's own PAW data, which differ from the ground state's."}, "notes": ["The gradients are for atoms at rest. Vzz is the tensor's principal value of largest size. A coupling is the size of eQVzz/h, for the isotope's tabulated quadrupole moment Q (Stone, IAEA, INDC(NDS)-0833, 2021). A site's number counts its element's sites in the structure's order.", "Spin–orbit coupling is left out, which can move the gradients at and beside Pt. In our tests it moved some heavy elements' by next to nothing, and Bi's in Bi₂Se₃ by over half."], "caution": "Some of these results are doubtful; see the notes after them.", "structure": {"cell": {"a": 11.327, "b": 4.247, "c": 8.634, "beta": 103.24}, "sites": [["La", "2a", 0, 0, 0], ["La", "4i", 0.3331, 0, 0.3292], ["Pt", "4i", 0.059, 0, 0.378], ["Pt", "4i", 0.2882, 0, 0.9248], ["Si", "4i", 0.3923, 0, 0.7144]], "relaxed_in": "r²SCAN", "starting_structure": "a calculated one from the Alexandria database"}, "values": {"sites": {"La1": {"Vzz_1e21_V_per_m2": -13.2, "asymmetry": 0.12, "isotope": "139La", "quadrupole_coupling_size_MHz": 65.8, "highest_NQR_line_MHz": 14.1}, "La2": {"Vzz_1e21_V_per_m2": -11.7, "asymmetry": 0.36, "isotope": "139La", "quadrupole_coupling_size_MHz": 58.1, "highest_NQR_line_MHz": 12.3}, "Pt1": {"Vzz_1e21_V_per_m2": 34.9, "asymmetry": 0.49, "Vzz_axis": "at 90° to its shortest bond (to Si)"}, "Pt2": {"Vzz_1e21_V_per_m2": 35.6, "asymmetry": 0.64, "Vzz_axis": "at 89° to its shortest bond (to Si)"}, "Si": {"Vzz_1e21_V_per_m2": 2.9, "asymmetry": 0.1}}}, "ground_state": {"method": "r²SCAN", "program": "dft", "energy_above_hull_meV_per_atom": 23, "magnetic_order": "none"}, "notes_on_the_results": {"notes": ["By Löwdin's projections in the DFT code, Pt1's d orbitals hold 8.98 electrons, and dxy + dx²−y² − (dxz + dyz)/2 − dz² is −0.11, with z along the axis of Vzz; Pt2's d orbitals hold 9.03 electrons, and dxy + dx²−y² − (dxz + dyz)/2 − dz² is −0.08, with z along the axis of Vzz. These counts move charge from anions to cations, so they compare only between sites with like neighbours, and to about 0.03 electron. A positive imbalance makes Vzz more positive, but uneven p orbitals, which aren't counted, often outweigh it.", "The gradient at Pt1 and Pt2 is what is left of large parts that cancel.", "At La1, La2 and Si, a coarser mesh of k-points may change the gradient by up to a quarter, or by 0.04 × 10²¹ V/m² where it is small.", "We haven't compared a gradient at Pt1 and Pt2 with measurement, so the known error doesn't cover it."]}, "run_times": {"this_property": ["r²SCAN single point with electric field gradients (9 atoms, 1,920 k-points): 68 s on 16 vCPUs (Intel Xeon).", "r²SCAN single point with electric field gradients on a coarser k-mesh as a check (9 atoms, 960 k-points): 74 s on 4 vCPUs (Intel Xeon).", "r²SCAN single point (9 atoms, 480 k-points): 18 s on 16 vCPUs (AMD EPYC).", "Together these used 28 vCPU-minutes."]}}